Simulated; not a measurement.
{"formula": "Cu2O(SO4)", "space_group": "C2/m", "property": "relaxed structure and ground state", "method": {"name": "PBEsol", "program": "dft", "in_general": "The crystal is relaxed with density functional theory in a plane-wave PAW code, using PBEsol, a GGA functional, with spin. DFT starts from a learned potential's guess (PET-MAD or PET-OMat) where that lies near the starting structure, and from the starting structure too where the guess goes far. A few collinear magnetic orders are tried wherever a moment survives, and the relaxation keeps the starting symmetry unless such an order lowers it. All this is at 0 K, for perfectly ordered crystals, without zero-point energy, spin–orbit coupling, a Hubbard U or long-range dispersion forces."}, "caution": "Some of these results are doubtful; see the notes after them.", "structure": {"cell": {"a": 9.331, "b": 6.295, "c": 7.731, "beta": 122.95}, "sites": [["Cu", "4e", 0.25, 0.25, 0], ["Cu", "4i", 0.0785, 0, 0.2189], ["S", "4i", 0.4064, 0, 0.6868], ["O", "4i", 0.1496, 0, 0.0199], ["O", "4i", 0.3028, 0, 0.4592], ["O", "4i", 0.3058, 0, 0.7797], ["O", "8j", 0.0202, 0.3052, 0.7513]], "relaxed_in": "PBEsol", "starting_structure": "a measured one from the Crystallography Open Database", "before_relaxation": {"space_group": "C2/m", "cell": {"a": 9.37, "b": 6.319, "c": 7.639, "beta": 122.34}, "sites": [["Cu", "4e", 0.25, 0.25, 0], ["Cu", "4i", 0.0721, 0, 0.2182], ["S", "4i", 0.3976, 0, 0.6843], ["O", "4i", 0.1514, 0, 0.0217], ["O", "4i", 0.2947, 0, 0.4593], ["O", "4i", 0.2962, 0, 0.7768], ["O", "8j", 0.0084, 0.3094, 0.7502]]}}, "values": {"volume_Å3_per_atom": 11.91, "density_g_per_cm3": 4.17, "formation_energy_eV_per_atom": -0.972, "band_gap_eV": 0.21, "least_direct_gap_eV": 0.25, "magnetic_order": "antiferromagnetic", "net_spin_moment_μB_per_formula_unit": 0.0, "largest_atomic_spin_moment_μB": 0.48}, "measured": ["Measured at an unlisted temperature: a = 9.370 Å, b = 6.319 Å, c = 7.639 Å and β = 122.34° (Effenberger, Monatshefte für Chemie - Chemical Monthly, 1985; COD 9009694). The relaxed volume is 0.3% smaller. In the measured cell, the relaxed fractional coordinates put every atom within 0.11 Å of its measured place."], "notes_on_the_results": {"notes": ["Relaxed Cu₂O(SO₄): space group C2/m, 16 atoms in the primitive cell, 11.91 Å³ per atom, 4.17 g/cm³", "Neighbours: Cu1 has 6 O (2 at 1.88, 2 at 1.98 and 2 at 2.57 Å). Cu2 has 5 O at 1.90 to 2.20 Å [distorted CuO₅ trigonal bipyramid]. S has 4 O (1 at 1.46, 1 at 1.48 and 2 at 1.52 Å). O1 has 4 Cu (2 at 1.88, 1 at 1.91 and 1 at 1.98 Å). O2 has 1 S at 1.48 Å and 1 Cu at 1.90 Å (S–O–Cu 146°). O3 has 1 S at 1.46 Å and 2 Cu at 2.57 Å. O4 has 1 S at 1.52 Å and 2 Cu at 1.98 and 2.20 Å. The shortest Cu–Cu distance is 2.87 Å.", "Formation energy: −0.972 eV per atom, from fcc Cu (space group Fm-3m), orthorhombic S₈ (space group Fddd) and O₂ molecules.", "Magnetism: antiferromagnetic, with no net moment. Spins are parallel out to 2.87 Å, and opposed in half of the Cu1–Cu2 pairs at 3.02 Å and in all of the Cu1–Cu1 pairs at 3.15 Å. The spins form (010) layers 1.6 Å apart, two up and two down. The moments within atomic spheres, whose radii are about 0.4 of each atom's shortest bond and so grow with it, are Cu1 ±0.39, Cu2 ±0.48, O1 ±0.21, O4 ±0.03 μB.", "This is the lowest state found from 14 collinear starts. On the structure relaxed from parallel spins, rougher runs with fewer k-points give the states these energies in meV per Cu, by the share of pairs that are opposed: none of Cu2–Cu2 at 2.85 Å, half of Cu1–Cu2 at 3.02 Å, none of Cu1–Cu1 at 4.68 Å and none of Cu2–Cu2 at 4.89 Å, −12.2; this order (none of Cu2–Cu2 at 2.85 Å, half of Cu1–Cu2 at 3.02 Å, none of Cu1–Cu1 at 4.68 Å and all of Cu2–Cu2 at 4.89 Å), −12.1; all of Cu2–Cu2 at 2.85 Å, half of Cu1–Cu2 at 3.02 Å, all of Cu1–Cu1 at 4.68 Å and none of Cu2–Cu2 at 4.89 Å, −5.6; none of Cu2–Cu2 at 2.85 Å, all of Cu1–Cu2 at 3.02 Å, none of Cu1–Cu1 at 4.68 Å and none of Cu2–Cu2 at 4.89 Å, 0. With each relaxed and with the full k-points, this state lies 14.5 meV per Cu below the state that parallel spins led to. Some spins of a parallel start turned over by themselves, so there is no relaxed parallel state to compare with. The list leaves out further states, from −4.6 up.", "This order shifts atoms by up to 0.02 Å, which is averaged out in the structure above.", "Band gap (PBEsol): 0.21 eV, indirect. The least direct gap is 0.25 eV. That is in the zone of the magnetic cell, which is twice as large as the crystal's primitive cell and folds its bands."]}, "run_times": {"this_calculation": ["PBEsol single point, 7 runs (16 atoms): from 10 s (100 k-points, light settings) to 25 s (100 k-points, spin-polarised, light settings) on 4 vCPUs (Intel Xeon), summing to 1.9 min.", "PBEsol single point, 13 runs (spin-polarised): from 7 s (32 atoms, 48 k-points, light settings) to 37 s (32 atoms, 240 k-points) on 16 vCPUs, summing to 2.6 min.", "PBEsol relaxation, 2 runs (spin-polarised): 25 s (16 atoms, 192 k-points, 8 steps) and 26 s (32 atoms, 48 k-points, 7 steps) on 16 vCPUs.", "PBEsol single point with band energies, 4 runs (32 atoms, 240 k-points, spin-polarised): from 41 s (bands at 17 k-points) to 2.4 min (bands at 64 k-points) on 16 vCPUs, summing to 5.8 min.", "Together these used 2.6 vCPU-hours."]}}